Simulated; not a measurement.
{"formula": "CuSnF6", "space_group": "C2/c", "property": "orbital make-up of the electronic states", "method": {"name": "r²SCAN+U (U = 3 eV on Cu), with Löwdin's projections of the states", "program": "our DFT code", "known_error": "In our tests on eleven compounds of Cr to Ni, VASP's U, which acts on other orbitals than our DFT code's, gave the d states 1 to 9 points more of the valence edge, in one made the lowest empty state another band's, and moved the d states' centre up by up to 0.4 eV and the anion's p down by up to 0.6 in the five where those were compared, while another choice of orbitals often changes a share by 10 to 60% of itself."}, "notes": ["Our DFT code projects the states on free atoms' orbitals, made orthogonal by Löwdin's method, and our own script averages over energy, so counts and shares are approximate.", "A shell's centre is the mean energy of the middle 80% of its filled states, over all its element's atoms, and its marks are the means around their 10% and 90% points. Its count includes its share of the bonds, so a formally empty shell has one too.", "What a shell has below the lowest energy that is counted, as in the 2s bands of N, O and F, is left out, so its count can be short.", "Energies are from the valence-band top, and states are counted down to −12 eV, or −17 for Sn 5s. A shell may have gaps between its marks, so its centre is a mean and needn't be a level. Weight in a distant band can pull a mark far out, and the centre too.", "The U lowers the filled states of the shell that it acts on and raises the empty ones, so these figures depend on its size.", "The shares of the highest filled and the lowest empty state are means over any states that are degenerate with them. Those within 0.3 eV can differ, since a flatter band nearby can outweigh that state.", "The rest of the states lies in shells that aren't named, such as most elements' outer s, or in no orbital, as between the atoms. Most metals' empty p shells aren't projected on, so their neighbours' counts and shares take in part of that weight.", "These states are calculated without spin–orbit coupling, which would split Sn 5p.", "The remaining notes are on the crystal's structure and ground state.", "In our tests on five chlorides and bromides, the gap in r²SCAN with a U was up to 1.5 eV too narrow. We have tested no fluoride, whose gap may be several eV too narrow.", "r²SCAN+U can choose the wrong magnetic order, or give one to a crystal that really has none.", "With a U, an order of the d orbitals can distort a crystal far more than it really does."], "caution": "The crystal's structure or ground state is in some doubt; see the notes after the results.", "values": {"filled_shells": {"Cu 3d": {"electrons_per_atom": 9.0, "centre_eV": -2.77, "lower_mark_eV": -5.0, "upper_mark_eV": -0.7}, "Sn 5s": {"electrons_per_atom": 0.5, "centre_eV": -6.88, "lower_mark_eV": -7.2, "upper_mark_eV": -4.6}, "Sn 5p": {"electrons_per_atom": 0.6, "centre_eV": -4.29, "lower_mark_eV": -5.5, "upper_mark_eV": -2.3}, "F 2p": {"electrons_per_atom": 5.6, "centre_eV": -2.8, "lower_mark_eV": -5.2, "upper_mark_eV": -1.4}}, "shares_within_0.3_eV_of_the_valence_band_top_percent": {"Cu 3d": 59, "F 2p": 37, "the rest": 2}, "shares_within_0.3_eV_of_the_conduction_band_bottom_percent": {"Cu 3d": 81, "F 2p": 13, "Sn 5s": 1, "the rest": 4}, "shares_of_the_highest_filled_state_percent": {"Cu 3d": 58, "F 2p": 39, "the rest": 2}, "shares_of_the_lowest_empty_state_percent": {"Cu 3d": 81, "F 2p": 12, "Sn 5s": 2, "Sn 5p": 1, "the rest": 4}}, "structure": {"cell": {"a": 4.976, "b": 8.679, "c": 9.46, "beta": 92.88}, "sites": [["Cu", "4e", 0, 0.339, 0.25], ["Sn", "4a", 0, 0, 0], ["F", "8f", 0.1496, 0.1644, 0.1223], ["F", "8f", 0.1882, 0.1573, 0.6254], ["F", "8f", 0.188, 0.4895, 0.119]], "relaxed_in": "r²SCAN+U (U = 3 eV on Cu)", "starting_structure": "a calculated one from the Alexandria database"}, "ground_state": {"method": "r²SCAN+U", "program": "our DFT code", "energy_above_hull_meV_per_atom": 7, "magnetic_order": "antiferromagnetic"}, "notes_on_the_results": {"notes": ["The remaining notes are on the crystal's structure and ground state.", "The crystal's relaxation began in space group P-31c with 16 atoms in the primitive cell, and didn't keep that symmetry.", "The crystal lies 7 meV per atom above another structure of this formula, one from the Materials Project in space group P-1.", "The electrons with a U may settle in several states, and this is the lowest that a search found in this cell."]}, "run_times": {"this_property": ["Our DFT code, r²SCAN+U single point with density of states (16 atoms, 108 k-points, 1,014-point k-mesh for the density of states, spin-polarised): 1.7 min on 16 vCPUs (AMD EPYC)."]}}